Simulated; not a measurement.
{"formula": "CmHBr2", "space_group": "P6_3/mmc", "property": "altermagnetism and spin splitting", "method": {"name": "r²SCAN+rVV10", "program": "dft", "known_error": "Its classing of a given order agreed with a second analysis for all 137 antiferromagnets in our tests, so it is as sure as the calculated order and structure."}, "notes": ["These values belong to the calculated collinear order, which may well not be the real one, and another order would have others.", "The values leave out spin–orbit coupling.", "The remaining notes are on the crystal's structure and ground state.", "Nearly all the compounds of Cm from which the hull is built are copies of like elements' compounds, so a missing competing phase is likelier than usual.", "The gap of a halide in r²SCAN+rVV10 is typically 25 to 35% too narrow, by our tests.", "With spin–orbit coupling a gap in r²SCAN+rVV10 is usually too narrow, so it needn't be nearer the real one than the gap without.", "r²SCAN+rVV10 can choose the wrong magnetic order, or give one to a crystal that really has none."], "structure": {"cell": {"a": 3.907, "c": 14.011}, "sites": [["Cm", "2b", 0, 0, 0.25], ["H", "2c", "1/3", "2/3", 0.25], ["Br", "4f", "1/3", "2/3", 0.6116]], "relaxed_in": "r²SCAN+rVV10", "starting_structure": "a calculated one, made by putting other elements into a structure from the Materials Project or the Crystallography Open Database, with its cell estimated from like compounds, by learned potentials and a fit to DFT's volumes"}, "values": {"is_altermagnet": false, "largest_spin_moment_within_a_sphere_μB": 6.3}, "ground_state": {"method": "r²SCAN+rVV10", "program": "dft", "energy_above_hull_meV_per_atom": 0, "magnetic_order": "antiferromagnetic"}, "notes_on_the_results": {"notes": ["In the calculated order, spins are opposed in 2/3 of the Cm–Cm pairs at 3.91 Å. The real crystal's pattern can be another.", "It isn't an altermagnet, since a translation takes one spin's atoms to the other's, which makes the two spins' bands the same at every k-point. None of the orders that were searched is one."]}}